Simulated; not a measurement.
{"material": "amorphous TeO₂", "defect": "Hf in place of Te", "method": "These results are calculated by density functional theory, in the hybrid HSE06 unless a key names another functional. The film is modelled by 6 periodic cells, with no surface, which were chosen from 8 for a low energy and a wide gap. First the learned potential PET-MAD-S 1.6 quenched them from the melt at about 50 K/ps, with springs to keep hot anions from pairing. r²SCAN then aged each by keeping whichever of over 100 local disturbances lowered it, and r²SCAN+rVV10 relaxed it to zero stress. Plain r²SCAN then relaxed its atoms once more. Each site is a random Te atom of a cell. The film only relaxes about the defect, and isn't melted or annealed with it, so an impurity that was there during growth may be bonded otherwise. Our plane-wave PAW DFT code relaxed each charge at fixed volume and spin, first in r²SCAN (500 eV) from distorted starts and from the neighbouring charges' structures, and then in HSE06 (450 eV) from the best of those, at Γ. Spin–orbit coupling and zero-point motion are left out. Charged cells have Kumagai and Oba's correction, and vertical levels that of Gake et al., both in our own code, with the film's dielectric constants from perturbation theory in r²SCAN, at Γ in one to three of its cells.", "known_error": "In our tests, mostly on vacancies, H and main-group guests in oxides and nitrides, a site's thermodynamic level in HSE06 moved by 0.05 eV in VASP at the same structures (root mean square), by 0.2 in a cell four times as large, and by 0.2 with 60% more starts, which moved a mean of six sites by 0.1. Most hardly moved, and a few by 1 eV or more. Those starts moved HSE06's vertical levels by 0.4 eV, and formation energies in both HSE06 and r²SCAN by 0.2, apart from two sites in Si₃N₄. Where we compared them, HSE06's gaps of such cells lay from about 1.5 eV under measured ones (SiO₂ and AlN) to about 1 over (Nb₂O₅), so whether a level near an edge is in a real film's gap isn't settled.", "check_against_measurements": "In HSE06, eleven vertical levels in amorphous oxides were 0.9 eV from measured absorption, photoemission and detrapping energies (root mean square), which misses our bar of 0.6, though an absorption also has the attraction that these leave out. The error in a change was 1.2 eV, against 2.1 for predicting none. HSE06's thermodynamic levels in two silicate glasses failed against redox potentials in melts: under 80% of pairs were in order, and changes were worse than predicting none. A melt compensates each charge and these cells don't, and the errors follow the defect's charge, by about 1 eV for each unit.", "definitions": "A level is the Fermi level at which two relaxed charges are equal in energy, whatever barrier lies between them. A vertical level keeps the atoms of its first charge, and has no attraction between electron and hole. Each method's edges are its own highest filled and lowest empty levels of the same cell with nothing added. They can be tail states, and they and the film's own traps can lie on the miscoordinated atoms that a fast quench leaves. U is the level at which a charge gains an electron less that at which it loses one. It is given only at sites where every carrier is on or beside the defect, and the spin on the Hf changes in both steps with no bond between anions made or broken, so its mean needn't be the difference of the mean levels. A carrier counts as spread if under about half of it lies in a sphere of 15 atoms' volume. So small a cell can't hold a shallow, hydrogen-like state. A state with no unpaired electron is spin-restricted. Each method has its own state of each charge, which is the lowest that it found, except that one with a spread carrier has to be 0.7 eV lower to count, and one with a carrier trapped elsewhere 0.5 eV. Charges that weren't tried can be lower, as the film itself can trap further carriers. A bond is any contact within 0.45 Å of the covalent radii's sum that no third atom bridges at over 80°. Formation energies have the Fermi level at the method's own valence edge, and exchange atoms with hcp Hf and trigonal Te. They leave out what the glass itself gained, where undoing the defect shows a gain. If the Hf held all the change, its formal valence would be the charge plus 4. An atom's spin or share is that in its Voronoi cell.", "charges_tried": ["+1", "0", "−1"], "site": "1 of 6", "place_angstrom": [10.16, 0.87, 3.9], "bonds_of_the_Te_that_was_there_in_r2scan": "O at 1.88, O at 1.92, O at 1.96, O at 2.39 Å", "the_host_cells_atoms_by_number_of_bonds_in_r2scan": {"O": {"1": 5, "2": 60, "3": 3}, "Te": {"3": 7, "4": 22, "5": 5}}, "structure_before_relaxing_made_from_the_r2scan_host": {"lattice_angstrom": [[11.894, 0.206, -0.217], [0.2, 11.79, -0.19], [-0.205, -0.193, 11.288]], "positions_angstrom": {"O1": [2.21, 4.46, 8.85], "O2": [6.53, 3.97, 1.9], "O3": [2.12, 2.69, 11.15], "O4": [11.1, 4.99, 8.81], "O5": [1.44, 1.17, 5.72], "O6": [6.13, 6.05, 4.78], "O7": [7.76, 10.68, 8.8], "O8": [3.47, 2.15, 4.01], "O9": [0.58, 11.64, 7.72], "O10": [4.04, 11.65, 2.13], "O11": [8.65, 6.11, 3.17], "O12": [6.96, 3.27, 10.67], "O13": [4.02, 6.39, 2.99], "O14": [11.91, 0.46, 3.12], "O15": [9.44, 11.64, 6.74], "O16": [11.29, 5.14, 3.7], "O17": [0.77, 2.65, 7.85], "O18": [10.37, 1.85, 8.34], "O19": [0.16, 1.11, 0.31], "O20": [1.53, 3.84, 5.08], "O21": [10.09, 8.66, 6.51], "O22": [5.46, 8.02, -0.39], "O23": [8.98, 9.39, 4.26], "O24": [7.73, 1.47, 8.66], "O25": [0.63, 7.56, 5.93], "O26": [10.71, 2.7, 3.74], "O27": [9.39, 2.39, 10.83], "O28": [6.33, 3.64, 8.11], "O29": [0.35, 8.3, 0.06], "O30": [11.64, 10.17, 4.73], "O31": [12.02, 7.44, 8.4], "O32": [8.0, 5.2, 6.69], "O33": [4.45, 2.4, 1.49], "O34": [3.13, 10.97, 8.52], "O35": [6.31, 9.31, 4.56], "O36": [0.74, 5.66, 11.02], "O37": [1.7, 5.24, 2.71], "O38": [11.4, 3.94, 1.26], "O39": [2.45, 9.65, 5.96], "O40": [6.12, 10.71, 0.48], "O41": [1.03, 10.29, 10.0], "O42": [5.08, 10.09, 6.92], "O43": [4.25, 8.02, 4.93], "O44": [8.81, 5.07, 0.49], "O45": [7.54, 7.85, 6.52], "O46": [4.6, 9.09, 2.47], "O47": [10.01, 6.34, 5.62], "O48": [10.79, 3.91, 6.27], "O49": [5.95, 3.59, 5.44], "O50": [4.11, 0.69, 6.38], "O51": [7.52, 6.53, 9.45], "O52": [8.77, 10.65, 0.3], "O53": [3.41, 1.8, 8.74], "O54": [6.19, 1.81, 3.61], "O55": [4.81, 6.1, 9.04], "O56": [1.64, 10.48, 1.33], "O57": [2.61, 7.63, 10.27], "O58": [3.59, 5.32, 0.14], "O59": [3.02, 0.16, 11.17], "O60": [1.59, 7.94, 3.24], "O61": [7.55, 11.6, 4.53], "O62": [8.55, 2.24, 5.02], "O63": [9.66, 8.86, 9.7], "O64": [9.25, 0.77, 2.26], "O65": [7.17, 1.32, 0.73], "O66": [2.77, 7.43, 7.61], "O67": [7.71, 7.5, 0.85], "O68": [11.44, 9.77, 2.12], "Te69": [6.1, 5.13, 6.54], "Te70": [9.26, 6.58, 1.53], "Te71": [7.91, 9.32, 10.11], "Te72": [1.35, 8.66, 7.29], "Te73": [10.76, 8.46, 4.71], "Te74": [4.12, 7.83, 9.1], "Te75": [2.84, 1.34, 1.45], "Te76": [12.37, 4.76, 7.45], "Te77": [7.64, 11.56, 1.57], "Te78": [4.21, 9.98, 5.25], "Te79": [1.49, 0.18, 9.62], "Te80": [2.44, 6.72, 0.54], "Te81": [5.63, 7.49, 3.6], "Te82": [6.3, 6.21, 10.78], "Te83": [2.8, 2.44, 5.76], "Te84": [0.64, 3.61, 3.24], "Te85": [5.13, 3.34, 3.06], "Te86": [1.01, 10.26, 3.34], "Te87": [6.88, 1.57, 5.43], "Te88": [11.19, 6.9, 9.94], "Te89": [11.53, 1.53, 6.77], "Te90": [3.37, 3.54, 10.01], "Te91": [9.76, 4.54, 4.77], "Te92": [4.47, 0.24, 8.17], "Te93": [7.79, 9.93, 5.64], "Te94": [7.96, 3.34, 9.02], "Te95": [9.04, 7.0, 7.18], "Te96": [11.92, 10.37, 0.14], "Te97": [2.41, 6.52, 4.06], "Te98": [9.42, 11.98, 8.54], "Te99": [8.15, 3.11, 1.05], "Te100": [4.36, 10.14, 0.96], "Te101": [11.28, 2.83, 10.88], "Hf102": [10.16, 0.87, 3.9]}}, "gap_in_hse06_ev": 4.0, "gap_in_r2scan_ev": 3.18, "levels": [{"charges": "+1/0", "above_valence_edge_in_hse06_ev": 0.73, "below_conduction_edge_in_hse06_ev": 3.27, "above_valence_edge_in_r2scan_ev": 0.37, "notes_on_hse06": ["Here a carrier lies mainly on the film's atoms beyond the defect's first neighbours at charge +1, in a trap that the film has anyway or that the defect made."]}, {"charges": "0/−1", "above_valence_edge_in_hse06_ev": 2.98, "below_conduction_edge_in_hse06_ev": 1.02, "above_valence_edge_in_r2scan_ev": 2.57, "notes_on_hse06": ["Here a carrier lies mainly on the film's atoms beyond the defect's first neighbours at charge −1, in a trap that the film has anyway or that the defect made."]}], "states_in_hse06": [{"charge": "+1", "unpaired_electrons": 1, "carriers": "some trapped elsewhere in the film", "lowest_of_the_charges_tried_at_fermi_levels": "below 0.73 eV", "formation_energy_in_r2scan_ev": -7.43, "correction_included_in_hse06_ev": 0.16, "bonds_of_the_added_Hf": "O at 1.94, O at 2.07, O at 2.15, O at 2.18, O at 2.23, O at 2.36, O at 2.82, Te at 3.27 Å", "atoms_with_most_spin": [{"atom": "Te79", "spin": 0.25, "from_the_added_atom_angstrom": 6.4, "bonds": "O at 1.91, O at 1.97, O at 2.02, O at 2.04, O at 2.16, O at 2.30 Å"}, {"atom": "O19", "spin": 0.2, "from_the_added_atom_angstrom": 5.1, "bonds": "Te at 1.89, Te at 2.30 Å"}, {"atom": "O53", "spin": 0.2, "from_the_added_atom_angstrom": 6.8, "bonds": "Te at 1.99, Te at 2.16 Å"}, {"atom": "O9", "spin": 0.14, "from_the_added_atom_angstrom": 4.4, "bonds": "Te at 1.91, Te at 2.02 Å"}], "other_minima": [{"uncorrected_energy_over_this_in_hse06_ev": 0.5, "unpaired_electrons": 1}], "unpaired_electrons_tried_in_either_method": [1], "starts": {"HSE06": 3, "r²SCAN": 9}, "largest_force_ev_per_angstrom": 0.03, "relaxed_positions_of_atoms_that_moved_over_0.15_angstrom": {"O1": [2.14, 4.69, 8.85], "O3": [1.9, 2.85, 11.09], "O5": [1.53, 1.17, 5.9], "O6": [5.76, 5.85, 4.91], "O7": [7.98, 10.59, 8.72], "O8": [3.52, 2.02, 4.05], "O9": [0.72, 11.85, 7.94], "O10": [4.14, 11.48, 2.2], "O11": [8.61, 5.82, 3.11], "O14": [11.86, 0.49, 3.4], "O15": [9.71, 11.67, 6.7], "O17": [0.82, 2.82, 7.92], "O19": [0.28, 1.11, -0.06], "O21": [9.89, 8.72, 6.44], "O23": [8.73, 9.04, 4.17], "O24": [7.85, 1.36, 8.64], "O25": [0.51, 7.87, 5.9], "O26": [10.75, 2.7, 4.0], "O28": [6.42, 3.47, 8.11], "O30": [11.1, 10.39, 4.56], "O32": [7.84, 5.26, 6.73], "O34": [3.21, 10.82, 8.7], "O35": [6.19, 9.6, 4.58], "O37": [1.73, 4.99, 2.71], "O38": [11.4, 3.65, 1.33], "O39": [2.4, 9.79, 6.02], "O41": [1.18, 10.35, 10.11], "O45": [7.41, 7.88, 6.34], "O46": [4.67, 8.89, 2.39], "O49": [6.19, 3.38, 5.42], "O51": [7.52, 6.78, 9.44], "O53": [3.18, 1.5, 8.82], "O54": [6.34, 1.67, 3.59], "O56": [1.54, 10.69, 1.45], "O60": [1.45, 7.71, 3.07], "O61": [8.17, 11.64, 4.45], "O62": [8.7, 2.17, 5.21], "O63": [9.78, 8.87, 9.82], "O64": [9.24, 0.63, 2.44], "O67": [7.57, 7.35, 0.91], "O68": [11.33, 9.83, 1.99], "Te69": [6.0, 4.85, 6.6], "Te73": [10.61, 8.49, 4.69], "Te75": [2.92, 1.15, 1.73], "Te76": [12.34, 4.92, 7.46], "Te77": [7.8, 11.56, 1.64], "Te79": [1.71, 0.23, 9.76], "Te80": [2.37, 6.89, 0.48], "Te81": [5.47, 7.36, 3.73], "Te84": [0.59, 3.41, 3.35], "Te85": [5.26, 3.22, 3.07], "Te86": [0.79, 10.32, 3.33], "Te87": [7.01, 1.42, 5.4], "Te89": [11.66, 1.66, 6.86], "Te90": [3.17, 3.75, 10.11], "Te91": [9.83, 4.4, 4.76], "Te93": [7.76, 9.78, 5.62], "Te94": [8.04, 3.21, 9.03], "Te95": [8.89, 6.97, 7.07], "Te97": [2.23, 6.35, 3.97], "Te98": [9.6, 11.96, 8.49], "Te100": [4.51, 9.99, 0.93], "Hf102": [9.98, 0.71, 4.23]}}, {"charge": "0", "unpaired_electrons": 0, "lowest_of_the_charges_tried_at_fermi_levels": "above 0.73 eV and below 2.98 eV", "formation_energy_in_r2scan_ev": -7.06, "bonds_of_the_added_Hf": "O at 1.92, O at 2.06, O at 2.17, O at 2.18, O at 2.25, O at 2.37, Te at 3.23 Å", "unpaired_electrons_tried_in_either_method": [0], "starts": {"HSE06": 2, "r²SCAN": 10}, "largest_force_ev_per_angstrom": 0.031, "relaxed_positions_of_atoms_that_moved_over_0.15_angstrom": {"O5": [1.57, 1.14, 5.85], "O6": [5.84, 5.96, 4.89], "O7": [7.95, 10.58, 8.69], "O11": [8.63, 5.78, 3.06], "O14": [11.83, 0.53, 3.32], "O15": [9.6, 11.67, 6.65], "O21": [9.9, 8.77, 6.44], "O23": [8.72, 9.07, 4.19], "O24": [7.85, 1.36, 8.62], "O25": [0.5, 7.87, 5.9], "O26": [10.76, 2.75, 3.96], "O28": [6.44, 3.48, 8.05], "O30": [11.09, 10.45, 4.54], "O32": [7.87, 5.31, 6.73], "O35": [6.18, 9.59, 4.57], "O37": [1.71, 5.06, 2.69], "O38": [11.29, 3.82, 1.34], "O39": [2.39, 9.77, 6.01], "O44": [8.79, 5.01, 0.34], "O45": [7.43, 7.94, 6.41], "O47": [9.88, 6.44, 5.52], "O48": [10.81, 4.04, 6.36], "O49": [6.22, 3.45, 5.36], "O50": [4.22, 0.79, 6.42], "O51": [7.54, 6.8, 9.42], "O54": [6.31, 1.71, 3.56], "O55": [4.86, 6.19, 8.86], "O56": [1.51, 10.62, 1.39], "O60": [1.43, 7.78, 3.1], "O61": [8.13, 11.67, 4.41], "O62": [8.7, 2.2, 5.14], "O64": [9.17, 0.66, 2.38], "O67": [7.57, 7.34, 0.88], "O68": [11.29, 9.86, 1.98], "Te69": [6.02, 4.92, 6.54], "Te70": [9.16, 6.46, 1.47], "Te73": [10.61, 8.55, 4.68], "Te81": [5.44, 7.45, 3.7], "Te84": [0.55, 3.45, 3.32], "Te86": [0.79, 10.36, 3.28], "Te87": [7.01, 1.46, 5.37], "Te94": [8.04, 3.21, 9.01], "Te95": [8.93, 7.02, 7.08], "Te97": [2.2, 6.4, 3.98], "Te98": [9.57, 11.94, 8.45], "Hf102": [9.95, 0.74, 4.14]}}, {"charge": "−1", "unpaired_electrons": 1, "carriers": "some trapped elsewhere in the film", "lowest_of_the_charges_tried_at_fermi_levels": "above 2.98 eV", "formation_energy_in_r2scan_ev": -4.49, "correction_included_in_hse06_ev": -0.07, "bonds_of_the_added_Hf": "O at 1.95, O at 2.08, O at 2.18, O at 2.19, O at 2.25, O at 2.26, O at 2.60, Te at 3.28 Å", "atoms_with_most_spin": [{"atom": "Te70", "spin": 0.63, "from_the_added_atom_angstrom": 6.2, "bonds": "O at 1.90, O at 2.01, O at 2.06 Å"}, {"atom": "O67", "spin": 0.11, "from_the_added_atom_angstrom": 6.4, "bonds": "Te at 1.94, Te at 2.06 Å"}], "other_minima": [{"uncorrected_energy_over_this_in_hse06_ev": 0.23, "unpaired_electrons": 1}], "unpaired_electrons_tried_in_either_method": [1], "starts": {"HSE06": 3, "r²SCAN": 9}, "largest_force_ev_per_angstrom": 0.027, "relaxed_positions_of_atoms_that_moved_over_0.15_angstrom": {"O1": [2.38, 4.36, 9.08], "O2": [6.41, 3.91, 1.69], "O3": [2.18, 2.61, 11.35], "O4": [11.21, 4.95, 8.93], "O5": [1.55, 1.34, 5.79], "O6": [5.4, 6.07, 5.2], "O7": [8.09, 10.39, 8.59], "O8": [3.68, 2.08, 4.14], "O10": [4.0, 11.44, 2.19], "O11": [8.81, 4.63, 3.13], "O12": [7.06, 3.23, 10.49], "O13": [3.88, 6.43, 3.07], "O14": [11.73, 0.49, 3.35], "O15": [9.5, 11.73, 6.49], "O16": [11.36, 5.07, 3.9], "O17": [0.97, 2.56, 8.1], "O20": [1.81, 3.91, 5.06], "O21": [9.77, 8.84, 6.43], "O22": [5.4, 7.97, -0.69], "O23": [8.55, 9.09, 4.16], "O24": [7.96, 1.15, 8.88], "O25": [0.35, 7.86, 5.87], "O26": [10.66, 2.67, 3.99], "O27": [9.49, 2.55, 10.79], "O28": [6.6, 3.08, 7.8], "O30": [10.94, 10.43, 4.51], "O31": [11.84, 7.49, 8.41], "O32": [7.61, 5.38, 6.82], "O33": [4.45, 2.19, 1.56], "O35": [6.01, 9.62, 4.55], "O37": [1.65, 5.1, 2.7], "O38": [11.41, 3.84, 1.4], "O39": [2.22, 9.86, 6.06], "O40": [6.03, 10.66, 0.38], "O42": [4.92, 10.12, 6.94], "O43": [3.93, 8.27, 4.88], "O44": [8.55, 5.19, 0.59], "O45": [7.24, 8.02, 6.4], "O46": [4.75, 8.83, 2.28], "O47": [9.51, 6.59, 5.32], "O48": [11.23, 3.77, 6.43], "O49": [6.23, 3.54, 5.16], "O50": [4.14, 0.75, 6.53], "O51": [7.65, 6.9, 9.44], "O52": [8.77, 10.81, 0.21], "O53": [3.58, 1.78, 8.95], "O54": [6.32, 1.77, 3.45], "O55": [4.88, 6.18, 8.51], "O56": [1.44, 10.6, 1.42], "O57": [2.64, 7.42, 10.02], "O59": [3.01, 0.04, 11.28], "O60": [1.39, 7.8, 3.02], "O61": [7.95, 11.69, 4.39], "O63": [9.77, 8.8, 10.04], "O64": [9.1, 0.65, 2.44], "O66": [2.59, 7.49, 7.44], "O67": [7.47, 7.49, 0.87], "O68": [11.19, 9.83, 1.95], "Te69": [5.82, 4.83, 6.57], "Te70": [8.65, 6.35, 2.09], "Te72": [1.17, 8.73, 7.31], "Te73": [10.43, 8.51, 4.67], "Te74": [4.1, 7.8, 8.83], "Te75": [2.82, 1.18, 1.55], "Te76": [12.54, 4.68, 7.66], "Te78": [3.97, 10.19, 5.33], "Te80": [2.53, 6.8, 0.43], "Te81": [5.32, 7.56, 3.76], "Te82": [6.43, 6.32, 10.7], "Te83": [2.96, 2.55, 5.81], "Te86": [0.66, 10.32, 3.29], "Te89": [11.68, 1.71, 6.75], "Te90": [3.48, 3.45, 10.27], "Te91": [9.79, 4.23, 4.75], "Te93": [7.58, 9.89, 5.59], "Te94": [8.13, 3.05, 8.89], "Te95": [8.73, 7.05, 6.99], "Te97": [2.15, 6.48, 3.99], "Te98": [9.67, 11.81, 8.31], "Hf102": [9.86, 0.65, 4.24]}}]}